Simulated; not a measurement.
{"formula": "Ti2Co2Ir2ZnIn", "space_group": "P-4m2", "property": "relaxed structure and formation energy", "method": {"name": "r²SCAN", "program": "dft", "known_error": "On magnetic metals in our tests, it missed measured formation enthalpies by 0.08 eV per atom and volumes by 2% on average. Its competing phases and elements may have used any of our builds. Put on one zero, their energies agreed within 0.13 meV per atom in nine of ten, but about one magnetic run in fifty ended in another state."}, "notes": ["A learned potential took the relaxation's first steps, and DFT finished it. No distortion of lower symmetry was looked for, except any that an order of spins or orbitals brings, so the crystal may be unstable against one.", "The values with spin–orbit coupling rest on a further run, with no atom moved and the spins started along c. All the others leave it out.", "The hull is built from a list of measured and predicted phases of these elements, in the same method. Most of those were relaxed by a learned potential and then loosely by DFT, which in a few left the potential's cell as it was.", "In our tests the cohesive energies of 22 transition metals missed by 0.4 eV per atom on average, and a compound carries its elements' errors in proportion.", "The states at the Fermi level are averaged over about 0.1 eV.", "A label such as Ti1 counts that element's sites, in the structure's order.", "Our list of phases has no other structure of this formula, so none was compared.", "r²SCAN puts the magnetic metals Cr, Fe and Co too low in energy beside many of their compounds, so one that has been made can seem unstable, most of all where that element is among its competing phases. In our tests, the formation energies of CoSb, Co₂P, Zr₂Co, HfCo₂, FeGe, FeSi and Cr₃Si lay about 0.1 to 0.2 eV per atom above measured ones, but those of Pt's alloys with Cr or Fe (CrPt₃, FePt, FePt₃ and Fe₃Pt) lay about as far below.", "r²SCAN can give a metal moments that are too large, or that the real one lacks, and can choose the wrong order."], "values": {"formation_energy_eV_per_atom": -0.516, "energy_above_hull_meV_per_atom": 18, "cohesive_energy_eV_per_atom": 5.13, "band_gap_eV": 0.0, "states_at_fermi_level_per_eV_per_atom": 0.3, "unenhanced_sommerfeld_coefficient_mJ_per_K2_per_mol_of_atoms": 0.7, "density_g_per_cm3": 11.37, "volume_Å3_per_atom": 14.21, "magnetic_order": "antiferromagnetic", "kind_of_order_is_decided_in_this_method": true, "net_moment_μB_per_formula_unit": 0.0, "formation_energy_with_spin_orbit_eV_per_atom": -0.508, "band_gap_with_spin_orbit_eV": 0.0, "states_at_fermi_level_with_spin_orbit_per_eV_per_atom": 0.32, "dimensions_of_bonding": 3, "is_polar": false, "nearest_neighbours_Å": {"Co–Zn": 2.6, "Ti–Co": 2.6, "Ti–Ir": 2.61, "Ir–In": 2.68}, "neighbours": {"Ti1": "4 Co at 2.60 Å, 4 Ir at 2.61 Å, 4 Zn at 3.05 Å and 2 In at 3.06 Å", "Ti2": "4 Ir at 2.68 Å, 4 Co at 2.68 Å, 4 In at 3.05 Å and 2 Zn at 3.06 Å", "Co": "4 Ti (2 at 2.60 and 2 at 2.68 Å), 2 Zn at 2.60 Å, 2 In at 2.68 Å and 5 Ir (1 at 2.92 and 4 at 3.05 Å)", "Ir": "4 Ti (2 at 2.61 and 2 at 2.68 Å), 2 Zn at 2.61 Å, 2 In at 2.68 Å and 5 Co (1 at 2.92 and 4 at 3.05 Å)", "Zn": "4 Co at 2.60 Å, 4 Ir at 2.61 Å and 6 Ti (4 at 3.05 and 2 at 3.06 Å)", "In": "4 Ir at 2.68 Å, 4 Co at 2.68 Å and 6 Ti (4 at 3.05 and 2 at 3.06 Å)"}, "lowest_mixture_of_other_formulas": [{"formula": "Co2TiIn", "space_group": "Fm-3m", "share_of_atoms": 0.5, "formation_energy_eV_per_atom": -0.266, "structure_is_from": "the Materials Project"}, {"formula": "TiIr2Zn", "space_group": "Fm-3m", "share_of_atoms": 0.5, "formation_energy_eV_per_atom": -0.801, "structure_is_from": "the Materials Project"}], "energy_above_that_mixture_meV_per_atom": 18}, "structure": {"cell": {"a": 4.313, "c": 6.111}, "sites": [["Ti", "1a", 0, 0, 0], ["Ti", "1c", 0.5, 0.5, 0.5], ["Co", "2g", 0, 0.5, 0.2385], ["Ir", "2g", 0, 0.5, 0.7602], ["Zn", "1b", 0.5, 0.5, 0], ["In", "1d", 0, 0, 0.5]], "relaxed_in": "r²SCAN", "before_relaxation": {"source": "a calculated one from the Open Quantum Materials Database", "space_group": "P-4m2", "cell": {"a": 4.182, "c": 6.511}, "sites": [["Ti", "1a", 0, 0, 0], ["Ti", "1c", 0.5, 0.5, 0.5], ["Co", "2g", 0, 0.5, 0.2363], ["Ir", "2g", 0, 0.5, 0.7615], ["Zn", "1b", 0.5, 0.5, 0], ["In", "1d", 0, 0, 0.5]]}}, "notes_on_the_results": {"notes": ["The formation energy is relative to ω-Ti (lower in r²SCAN than its usual form), ferromagnetic fcc Co (lower in r²SCAN than its usual form), fcc Ir, hcp Zn and tetragonal In.", "Its electrons could fill whole bands, but these overlap the next by at least 1.53 eV."]}, "run_times": {"relaxation_and_ground_state": ["The learned potential PET-OMat, first guess at the structure, which DFT may not use (8 atoms): 8 s on 4 vCPUs (AMD EPYC).", "r²SCAN single point, 2 runs (8 atoms, spin-polarised): 42 s (96 k-points) and 67 s (392 k-points, light settings) on 4 vCPUs (Intel Xeon).", "r²SCAN relaxation, 3 runs (spin-polarised): from 17 s (8 atoms, 360 k-points, 5 steps) to 36 s (8 atoms, 768 k-points, 4 steps) on 16 vCPUs (AMD EPYC), summing to 89 s.", "r²SCAN single point, 9 runs: from 10 s (8 atoms, 392 k-points, light settings) to 39 s (16 atoms, 196 k-points, spin-polarised, light settings) on 4 vCPUs, summing to 3.9 min.", "r²SCAN single point, 6 runs (spin-polarised): from 18 s (16 atoms, 200 k-points, light settings) to 61 s (32 atoms, 5×5×5 k-mesh, light settings) on 16 vCPUs (AMD EPYC), summing to 3.0 min.", "r²SCAN single point with band energies (8 atoms, 768 k-points, bands at 344 k-points, spin-polarised): 30 s on 16 vCPUs (AMD EPYC).", "r²SCAN single point with density of states (8 atoms, 245 k-points, 1,960-point k-mesh for the density of states, spin-polarised): 17 s on 16 vCPUs (AMD EPYC).", "r²SCAN+SOC single point with density of states (8 atoms, 245 k-points, 1,960-point k-mesh for the density of states): 40 s on 16 vCPUs (AMD EPYC).", "Together these used 2.0 vCPU-hours."]}}